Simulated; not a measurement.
{"formula": "TlCr2V3S8", "space_group": "Cm", "property": "Bader charges", "method": {"name": "r²SCAN, with Bader's analysis of the density", "program": "our DFT code", "known_error": "In our tests on over 100 crystals, our DFT code's and VASP's mean charges of an element differed by 0.01 e in the median, and by about 0.3 e at most, in perchlorates, where our DFT code's match a calculation with all the electrons."}, "notes": ["Sites are numbered by element in the order of the structure's list, and are given only where an element's atoms differ by 0.05 e or more.", "A Bader charge is not an oxidation state: in a salt it's usually smaller, and in an alloy it also counts how the atoms share the space.", "Our own script averages the atoms' charges, and gives any maximum of the density on a bond between two like atoms of a non-metal or metalloid to those atoms.", "The values leave out spin–orbit coupling.", "The remaining notes are on the crystal's structure and ground state.", "r²SCAN can choose the wrong magnetic order, or give one to a crystal that really has none."], "caution": "The crystal's structure or ground state is in some doubt; see the notes after the results.", "structure": {"cell": {"a": 17.646, "b": 3.478, "c": 8.695, "beta": 104.15}, "sites": [["Tl", "2a", 0, 0, 0], ["Cr", "2a", 0.1981, 0, 0.828], ["Cr", "2a", 0.7883, 0, 0.1621], ["V", "2a", 0.1493, 0, 0.4705], ["V", "2a", 0.4874, 0, 0.5015], ["V", "2a", 0.844, 0, 0.5161], ["S", "2a", 0.0676, 0, 0.6539], ["S", "2a", 0.2575, 0, 0.3406], ["S", "2a", 0.3228, 0, 0.0074], ["S", "2a", 0.4081, 0, 0.682], ["S", "2a", 0.5775, 0, 0.3196], ["S", "2a", 0.664, 0, 0.9832], ["S", "2a", 0.7333, 0, 0.6514], ["S", "2a", 0.9203, 0, 0.3332]], "relaxed_in": "r²SCAN", "starting_structure": "a calculated one from the Materials Project"}, "values": {"mean_charges_e": {"Tl": 0.71, "Cr": 1.38, "V": 1.51, "S": -1.0}, "charges_of_unlike_sites_e": {"S1": -1.04, "S2": -1.1, "S3": -0.89, "S4": -0.98, "S5": -1.0, "S6": -0.9, "S7": -1.09, "S8": -1.02}, "mean_basin_volumes_Å3": {"Tl": 27.9, "Cr": 9.6, "V": 9.5, "S": 22.9}}, "ground_state": {"method": "r²SCAN", "program": "our DFT code", "energy_above_hull_meV_per_atom": 5, "magnetic_order": "ferrimagnetic"}, "notes_on_the_results": {"notes": ["The remaining notes are on the crystal's structure and ground state.", "The crystal's relaxation began in space group C2/m with 14 atoms in the primitive cell, and didn't keep that symmetry.", "Against the structure on which the magnetic orders were first compared, the lowest one's relaxation shifts atoms by up to 0.14 Å.", "Without a U, the gap in r²SCAN of a compound with moments on an open d shell can be several times too narrow."]}, "run_times": {"this_property": ["Our DFT code, r²SCAN single point with Bader charges (14 atoms, 480 k-points, spin-polarised): 1.7 min on 16 vCPUs (AMD EPYC)."]}}